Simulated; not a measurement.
{"formula": "RbBiBe2F8", "space_group": "R32", "property": "refractive index and optical absorption", "method": {"name": "r²SCAN by independent particles, moved to HSE06's gap, without excitons, local fields, phonons or spin–orbit coupling", "program": "dft", "known_error": "In our tests on 54 crystals with direct gaps over 1.2 eV, it missed the refractive index measured below the gap by 3% on average, while Abbe numbers were about a quarter too high, and absorption near the edge was often only half the measured."}, "notes": ["If p, d or f levels of Bi form a band edge, spin–orbit coupling mixes them, which can brighten a weak or forbidden transition, though not one that parity forbids, and can shrink the spread between polarisations.", "The onsets share the error of HSE06's gap. In our tests on 56 compounds of Tl, Pb or Bi, HSE06 without spin–orbit coupling missed the measured gap by 0.5 eV on average, and was usually too wide.", "Coordinates of k are in the reciprocal axes of the conventional cell.", "The remaining notes are on the crystal's structure and ground state.", "Without spin–orbit coupling, the gap in r²SCAN of a compound of Pb, Bi or Po can be far wider than the real one, as it is in PbTe and Bi₂Te₃.", "With spin–orbit coupling a gap in r²SCAN is usually too narrow, so it needn't be nearer the real one than the gap without."], "caution": "Some of these results are doubtful; see the notes after them.", "structure": {"cell": {"a": 4.959, "c": 25.081}, "sites": [["Rb", "3a", 0, 0, 0], ["Bi", "3b", 0, 0, 0.5], ["Be", "6c", 0, 0, 0.2478], ["F", "6c", 0, 0, 0.3065], ["F", "18f", -0.0064, 0.2901, 0.2232]], "relaxed_in": "r²SCAN", "starting_structure": "a calculated one from the Alexandria database"}, "values": {"refractive_index_at_long_wavelengths": 1.49, "electronic_permittivity": 2.23, "refractive_index_at_589_nm": 1.51, "refractive_index_at_589_nm_by_polarisation": {"across c": 1.5, "along c": 1.51}, "birefringence_at_long_wavelengths": 0.012, "birefringence_at_589_nm": 0.012, "abbe_number": 58, "onset_of_direct_absorption_at_1_per_μm_eV": 7.05, "onset_above_band_gap_eV": 0.0, "onset_of_direct_absorption_at_10_per_μm_eV": 7.09, "direct_absorption_at_589_nm_per_μm": 0, "efficiency_of_an_ideal_solar_cell_0.5_μm_thick_by_direct_absorption_percent": 0.0}, "ground_state": {"method": "r²SCAN", "program": "dft", "energy_above_hull_meV_per_atom": 57, "magnetic_order": "none"}, "notes_on_the_results": {"notes": ["Every transition is moved up by 1.10 eV, which makes the least direct gap 7.05 eV, as in HSE06. That is also its band gap.", "The transition across r²SCAN's least direct gap, at the zone-boundary point k = (0.5, 0, 0.5), is weak: its Kane energy 2|p|²/m is 1.00 eV, as a mean over polarisations (1.5 across c and 0.01 along c). The first transition at that point whose mean Kane energy is 1 eV or more lies 1.29 eV higher. But absorption is strong just above that gap, so the transition across the least direct gap doesn't describe the edge.", "Some polarisation reaches 1 per μm at 7.05 eV, and at 7.40 eV all of them do, a spread of 0.35 eV. By axis, it is first reached at 7.05 eV across c and 7.40 eV along c.", "Up to 14 eV, the mean ε₂, smoothed by 0.1 eV, has 7 peaks, of which the lowest in energy and the most prominent are 1.7 at 7.2 eV, 2.3 at 8.8 eV, 2.1 at 10.3 eV and 1.2 at 11.5 eV.", "Spin–orbit coupling, which is left out, narrows the least direct gap by 1.08 eV, and may move the onsets by as much."]}, "run_times": {"this_property": ["HSE06 single point (12 atoms, 32 k-points): 18 s on 16 vCPUs (Intel Xeon).", "r²SCAN single point with independent-particle optics (12 atoms, 108 k-points, 83 bands, k·p interpolation between the k-points): 61 s on 4 vCPUs (Intel Xeon).", "r²SCAN single point with independent-particle optics (12 atoms, 108 k-points, 1 k-point for the optics, 26 empty bands): 20 s on 4 vCPUs (Intel Xeon).", "Together these used 10 vCPU-minutes."]}}